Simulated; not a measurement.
{"formula": "Li3Fe2Cl8", "space_group": "C2/m", "property": "magnetic ordering temperature, exchange couplings and magnons", "method": {"name": "r²SCAN linear response, with a classical Monte Carlo", "program": "The DFT code and UppASD 6.0.2", "known_error": "For each of ten metals of 3d elements in our tests, it gave too high an ordering temperature, by a factor of up to two, and for SrFeO₃ by four."}, "notes": ["These values belong to the calculated collinear order, which may well not be the real one, and another order would have others.", "The spins are turned slightly, with all the electrons free to relax, and the energy is mapped on E = −Σ J e·e over pairs of unit vectors, so a positive J favours parallel spins.", "The response is on a k-mesh of 384 points, with 142 empty bands and a smearing of 0.1 eV.", "The response leaves out the U with which the crystal was relaxed.", "The model leaves out anisotropy, which can hold a collinear order against a small gain.", "The Curie–Weiss temperature is much rougher than an ordering temperature, and can have the wrong sign where couplings compete.", "A coupling's neighbours are the number of such pairs that an atom of its first site has, on average.", "An element's sites are numbered as they come in the structure.", "The remaining notes are on the crystal's structure and ground state.", "r²SCAN+U can choose the wrong magnetic order, or give one to a crystal that really has none."], "caution": "Some of these results are doubtful; see the notes after them.", "structure": {"cell": {"a": 12.599, "b": 7.419, "c": 6.398, "beta": 110.66}, "sites": [["Li", "2a", 0, 0, 0], ["Li", "4h", 0, 0.264, 0.5], ["Fe", "4i", 0.3168, 0, 0.8697], ["Cl", "4i", 0.1208, 0, 0.7447], ["Cl", "4i", 0.3735, 0, 0.2478], ["Cl", "8j", 0.1213, 0.2496, 0.253]], "relaxed_in": "r²SCAN+U (U = 2.5 eV on Fe)", "starting_structure": "a calculated one from the Alexandria database"}, "values": {"curie_temperature_K": null, "mean_field_temperature_K": null, "curie_weiss_temperature_K": 1.1, "model_keeps_the_order": false, "magnon_bandwidth_meV": null, "mean_spins_with_what_they_induce_μB": {"Fe": 4.49}, "chief_couplings": [{"pair": "Fe–Fe", "distance_Å": 4.32, "neighbours": 1, "J_meV": 2.15}, {"pair": "Fe–Fe", "distance_Å": 4.62, "neighbours": 2, "J_meV": 0.51}, {"pair": "Fe–Fe", "distance_Å": 5.78, "neighbours": 2, "J_meV": 0.33}, {"pair": "Fe–Fe", "distance_Å": 6.4, "neighbours": 2, "J_meV": 0.32}, {"pair": "Fe–Fe", "distance_Å": 7.31, "neighbours": 4, "J_meV": -0.43}, {"pair": "Fe–Fe", "distance_Å": 7.42, "neighbours": 2, "J_meV": -0.55}, {"pair": "Fe–Fe", "distance_Å": 7.75, "neighbours": 1, "J_meV": -0.74}]}, "ground_state": {"method": "r²SCAN+U", "program": "dft", "energy_above_hull_meV_per_atom": 58, "magnetic_order": "ferromagnetic", "kind_of_order_is_decided_in_this_method": false}, "notes_on_the_results": {"notes": ["An oxide or a halide without a gap is often a false metal, whose couplings can be far from the real crystal's.", "In this calculation it is a metal. The moments on Cl2 (0.11 μB) and Cl3 (0.11 μB) count as induced, and not as spins.", "All of one atom's couplings add up to: Fe +0.29 meV. The model fades them out between 7 and 14 Å, and each sum is of the faded ones, though the chief couplings are given whole. Couplings that aren't listed change these sums markedly.", "Cooled in UppASD, the model ends in a spiral with a period of about 9.1 Å, 2.0 meV per spin below this order. That gain is 93.1% of the cooled state's energy. In that state the Fe–Fe pairs at 7.31 Å that are parallel in this order have a mean cosine of −0.31, and the Fe–Fe pairs at 7.42 Å that are parallel in this order have a mean cosine of −0.81.", "In a classical Monte Carlo (UppASD) the cooled state orders at 8.0 K, against 16 K in mean field. Since that state isn't the collinear order that was calculated, neither of its temperatures is given as a value. Couplings from small turns may not hold so far from the calculated order, so they suggest only that turning some spins would lower it.", "The remaining notes are on the crystal's structure and ground state.", "The magnetic order is undecided, since the lowest states are too close to rank with confidence.", "The crystal comes out as a metal with its U, which suits insulators: a U favours moments, and an order of charges or orbitals that would open a gap can be missed."]}, "run_times": {"this_property": ["r²SCAN single point (13 atoms, 60 k-points, spin-polarised, light settings): 34 s on 4 vCPUs (Intel Xeon).", "r²SCAN single point with exchange couplings (13 atoms, 384 k-points, spin-polarised): 18 min on 16 vCPUs (Intel Xeon).", "UppASD, classical Heisenberg Monte Carlo temperature scan with the model's ground state (2 spins and 79 couplings per cell, supercells of some thousands of spins): 31 s on 16 vCPUs (Intel Xeon).", "Together these used 5.1 vCPU-hours."]}}